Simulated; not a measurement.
{"formula": "AmSn(PO4)2", "space_group": "C2/m", "property": "relaxed structure and formation energy", "method": {"name": "r²SCAN", "program": "dft", "known_error": "On compounds of Pa to Cm in our tests, with or without rVV10, it missed over 50 measured formation enthalpies by 0.07 to 0.08 eV per atom and 147 volumes by 2.2% on average."}, "notes": ["DFT took every step of the relaxation. No distortion of lower symmetry was looked for, except any that an order of spins or orbitals brings, so the crystal may be unstable against one.", "The values with spin–orbit coupling rest on a further run, with no atom moved and the spins started along c. All the others leave it out. With Pa to Cm we haven't tested the coupling's effect on the formation energy against measurement, and it can differ much between functionals and between programs.", "The hull is built from a list of measured and predicted phases of these elements, in the same method. Most of those were relaxed by a learned potential and then loosely by DFT, which in a few left the potential's cell as it was.", "In our tests the cohesive energies of Th to Cm missed by up to 1 eV per atom.", "The density takes Am's mass number as 243.", "A label such as O1 counts that element's sites, in the structure's order.", "Nearly all the compounds of Am from which the hull is built are copies of like elements' compounds, so a missing competing phase is likelier than usual.", "A partly filled 5f shell has several states in r²SCAN, and a calculation can end in one that is up to 0.1 eV per atom above the lowest, with another gap and another ranking of the magnetic orders. In our tests against measurement, r²SCAN bound trivalent americium too weakly, by about 0.8 eV for each Am atom, and tetravalent by 0.4. So it can make americium divalent where it really isn't.", "The moments on americium are the spins alone, without the orbital moment. In trivalent americium, the usual kind, the orbital moment cancels the spin, so americium may really have no moment.", "Americium has no stable isotope, so this crystal is radioactive.", "r²SCAN can give a metal moments that are too large, or that the real one lacks, and can choose the wrong order."], "caution": "Some of these results are doubtful; see the notes after them.", "structure": {"cell": {"a": 8.096, "b": 5.263, "c": 7.601, "beta": 93.61}, "sites": [["Am", "2a", 0, 0, 0], ["Sn", "2c", 0, 0, 0.5], ["P", "4i", 0.3691, 0, 0.7181], ["O", "4i", 0.2456, 0, 0.5576], ["O", "4i", 0.3009, 0, 0.8984], ["O", "8j", 0.0201, 0.2592, 0.2977]], "relaxed_in": "r²SCAN", "before_relaxation": {"source": "a guess, made by putting other elements into another crystal's structure, with its cell estimated from like compounds, by learned potentials and a fit to DFT's volumes", "space_group": "C2/m", "cell": {"a": 8.249, "b": 5.322, "c": 7.622, "beta": 92.53}, "sites": [["Am", "2a", 0, 0, 0], ["Sn", "2c", 0, 0, 0.5], ["P", "4i", 0.3646, 0, 0.719], ["O", "4i", 0.244, 0, 0.5575], ["O", "4i", 0.2926, 0, 0.9001], ["O", "8j", 0.0245, 0.2593, 0.2959]]}}, "values": {"formation_energy_eV_per_atom": -2.465, "energy_above_hull_meV_per_atom": 101, "cohesive_energy_eV_per_atom": 5.39, "band_gap_eV": 0.0, "states_at_fermi_level_per_eV_per_atom": null, "unenhanced_sommerfeld_coefficient_mJ_per_K2_per_mol_of_atoms": null, "density_g_per_cm3": 5.67, "volume_Å3_per_atom": 13.47, "magnetic_order": "ferromagnetic", "kind_of_order_is_decided_in_this_method": false, "net_moment_μB_per_formula_unit": 6.99, "formation_energy_with_spin_orbit_eV_per_atom": -2.443, "band_gap_with_spin_orbit_eV": 0.0, "states_at_fermi_level_with_spin_orbit_per_eV_per_atom": null, "dimensions_of_bonding": 3, "is_polar": false, "nearest_neighbours_Å": {"P–O": 1.51, "Sn–O": 2.01, "Am–O": 2.6}, "neighbours": {"Am": "10 O (2 at 2.60, 4 at 2.64 and 4 at 3.16 Å)", "Sn": "6 O (2 at 2.01 and 4 at 2.07 Å) [SnO₆ octahedron, angles 82 to 98°]", "P": "4 O (1 at 1.51, 1 at 1.53 and 2 at 1.56 Å)", "O1": "1 P at 1.53 Å and 1 Sn at 2.01 Å (P–O–Sn 140°)", "O2": "1 P at 1.51 Å and 3 Am (1 at 2.60 and 2 at 3.16 Å)", "O3": "1 P at 1.56 Å, 1 Sn at 2.07 Å (P–O–Sn 132°) and 1 Am at 2.64 Å"}, "shortest_distances_of_other_pairs_Å": {"Am–P": 3.51, "Am–Sn": 3.8}, "lowest_mixture_of_other_formulas": [{"formula": "AmPO4", "space_group": "P2_1/c", "share_of_atoms": 0.5, "formation_energy_eV_per_atom": -2.998, "structure_is_by_analogy": true}, {"formula": "SnPO4", "space_group": "P2_1/c", "share_of_atoms": 0.5, "formation_energy_eV_per_atom": -2.134, "structure_is_by_analogy": true}], "energy_above_that_mixture_meV_per_atom": 101}, "notes_on_the_results": {"notes": ["Through its 10 O, Am shares edges with 6 Am, 2 Sn and 4 P, and corners with 2 P. Through its 6 O, Sn shares edges with 2 Am, and corners with 6 P. Through its 4 O, P shares edges with 2 Am, and corners with 1 Am and 3 Sn.", "The formation energy is relative to distorted double hcp Am (antiferromagnetic in r²SCAN, unlike the real metal), grey Sn, black P (measured enthalpies usually start from red P or else from white P, which lies higher) and O₂ molecules.", "Another structure of this formula, one built by analogy with a form of SrSnP₂O₈, in space group C2/c, lies 8 meV per atom below the crystal. That structure has a formation energy of −2.473 eV per atom and 13.5 Å³ per atom, and is listed with 24 atoms in its primitive cell. On its own mesh of k-points, that structure's gap is zero in r²SCAN (a full calculation may find another magnetic order, and a gap that differs by about 1 eV).", "The relaxed crystal is itself among the listed phases, one built by analogy with a form of BaSnP₂O₈.", "The magnetic order is undecided, since the lowest states are too close to rank with confidence.", "It has no gap, as the valence and conduction bands overlap, by at least 0.08 eV. r²SCAN puts the filled 5f levels of americium too high and the empty ones too low, which can close a gap, and then makes its magnetic order unreliable. Such salts are usually insulators, so the real crystal may well have a gap.", "With spin–orbit coupling it has no gap, as the valence and conduction bands, of both spins together, overlap by at least 0.17 eV. Without it there is none, as they overlap by at least 0.08 eV. The two overlaps come from different k-points, so a change in them needn't all be the coupling's.", "No value is given for the states at the Fermi level or the Sommerfeld coefficient, since the states vary too steeply with energy there for an average to describe them."]}, "run_times": {"relaxation_and_ground_state": ["r²SCAN single point, 2 runs (12 atoms, spin-polarised): 26 s (63 k-points) and 39 s (128 k-points, light settings) on 4 vCPUs (Intel Xeon).", "r²SCAN single point, 7 runs (spin-polarised): from 8 s (24 atoms, 64 k-points, light settings) to 72 s (12 atoms, 576 k-points) on 16 vCPUs, summing to 4.2 min.", "r²SCAN relaxation (12 atoms, 240 k-points, spin-polarised, 8 steps): 2.1 min on 16 vCPUs (Intel Xeon).", "r²SCAN single point with band energies, 3 runs (12 atoms, 576 k-points, spin-polarised): from 26 s (bands at 36 k-points) to 1.7 min (bands at 5 k-points) on 16 vCPUs, summing to 3.1 min.", "r²SCAN single point with density of states (12 atoms, 147 k-points, 1,176-point k-mesh for the density of states, spin-polarised): 38 s on 16 vCPUs (Intel Xeon).", "r²SCAN+SOC single point with density of states (12 atoms, 147 k-points, 1,176-point k-mesh for the density of states): 4.8 min on 16 vCPUs (Intel Xeon).", "r²SCAN+SOC single point with band energies (12 atoms, 147 k-points, bands at 16 k-points): 5.3 min on 16 vCPUs (Intel Xeon).", "Together these used 5.5 vCPU-hours."]}}